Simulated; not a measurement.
{"formula": "SrY4Zn5", "space_group": "P4/mmm", "property": "orbital make-up of the electronic states", "method": {"name": "r²SCAN, with Löwdin's projections of the states", "program": "our DFT code", "known_error": "In our tests on 61 crystals, our DFT code and VASP agreed within 0.05 eV on a centre and 1 point on a share nine times in ten, but another choice of orbitals often changes a share by 10 to 60% of itself, and typically moves a centre by 0.1 eV, or by 0.3 for an early metal's d and 0.7 for a metal's p."}, "notes": ["Our DFT code projects the states on free atoms' orbitals, made orthogonal by Löwdin's method, and our own script averages over energy, so counts and shares are approximate.", "A shell's centre is the mean energy of the middle 80% of its filled states, over all its element's atoms, and its marks are the means around their 10% and 90% points. Its count includes its share of the bonds, so a formally empty shell has one too.", "In our tests against measurement (in arXiv:1505.05245 and arXiv:2007.11150), r²SCAN put the d states of Zn and Cd 1.6 to 3.2 eV too high.", "Energies are from the Fermi level, and states are counted down to −17 eV. A shell may have gaps between its marks, so its centre is a mean and needn't be a level. Weight in a distant band can pull a mark far out, and the centre too.", "Densities of states are of both spins, and are converged to about 5%, except beside narrow peaks and in dips. Those at the Fermi level are averaged over about 0.1 eV, so beside a steep edge they take in its tail.", "The rest of the states lies in shells that aren't named, such as most elements' outer s, or in no orbital, as between the atoms. Most metals' empty p shells aren't projected on, so their neighbours' counts and shares take in part of that weight.", "The empty d shell of Sr is projected on for the shares, and not for the counts.", "The d shells of Sr and Y are wide enough to take in part of the neighbours' states, so their weight in the filled states and at the Fermi level can be too high."], "structure": {"cell": {"a": 3.617, "c": 18.152}, "sites": [["Sr", "1a", 0, 0, 0], ["Y", "2g", 0, 0, 0.2092], ["Y", "2g", 0, 0, 0.403], ["Zn", "1d", 0.5, 0.5, 0.5], ["Zn", "2h", 0.5, 0.5, 0.1206], ["Zn", "2h", 0.5, 0.5, 0.3051]], "relaxed_in": "r²SCAN", "starting_structure": "a calculated one from the Alexandria database"}, "values": {"filled_shells": {"Y 4d": {"electrons_per_atom": 2.5, "centre_eV": -1.7, "lower_mark_eV": -4.6, "upper_mark_eV": -0.2}, "Zn 3d": {"electrons_per_atom": 9.9, "centre_eV": -7.19, "lower_mark_eV": -7.3, "upper_mark_eV": -7.1}}, "states_at_the_fermi_level_per_eV_per_atom": 0.83, "mean_states_per_eV_per_atom_in_ranges_from_the_fermi_level": {"−1.5 to 0 eV": 0.69, "−0.3 to 0 eV": 0.74, "0 to 0.3 eV": 0.77, "0 to 1.5 eV": 0.62}, "shares_at_the_fermi_level_percent": {"Y 4d": 65, "Sr 4d": 8, "Zn 3d": 1, "the rest": 26}, "states_at_the_fermi_level_per_eV_per_atom_of_its_element": {"Sr 4d": 0.66, "Y 4d": 1.34, "Zn 3d": 0.018}}, "ground_state": {"method": "r²SCAN", "program": "our DFT code", "energy_above_hull_meV_per_atom": 30, "magnetic_order": "none"}, "notes_on_the_results": {"notes": ["Within 1.5 eV of the Fermi level the density of states, per eV and atom and averaged over about 0.1 eV, is highest (1.04) at the upper end of that range. Within 1.5 eV of the Fermi level it is lowest (0.36) at +0.85 eV."]}, "run_times": {"this_property": ["Our DFT code, r²SCAN single point with density of states, 2 runs (10 atoms, 300 k-points, 1,296-point k-mesh for the density of states): 21 s each on 16 vCPUs (AMD EPYC).", "Of these, the runs added for the analysis of the shells (methods run: r²SCAN) used 5.6 vCPU-minutes.", "Of these, the runs added for the analysis of the Fermi level (methods run: r²SCAN) used 5.6 vCPU-minutes.", "A calculation may also rest on runs that weren't added for it."]}}